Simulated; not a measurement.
{"formula": "Sr6PuO8", "space_group": "Fm-3m", "property": "electric field gradients and quadrupole couplings", "method": {"name": "r²SCAN+U (U = 1 eV on Pu)", "program": "dft", "known_error": "In our tests on 74 crystals, none a known magnet or with a U, 83 quadrupole couplings lay typically 10% from the measured ones, but small ones can be far off, and in four salts with nearly degenerate d orbitals Fe's Mössbauer splittings were mostly 1.6 to 3 times too large."}, "notes": ["The gradients are for atoms at rest. Vzz is the tensor's principal value of largest size. A coupling is the size of eQVzz/h, for the isotope's tabulated quadrupole moment Q (Stone, IAEA, INDC(NDS)-0833, 2021). A site's number counts its element's sites in the structure's order.", "Spin–orbit coupling is left out, which can move the gradients at and beside Pu. In our tests it moved some heavy elements' by next to nothing, and Bi's in Bi₂Se₃ by over half.", "The remaining notes are on the crystal's structure and ground state.", "With spin–orbit coupling a gap in r²SCAN+U is usually too narrow, so it needn't be nearer the real one than the gap without.", "r²SCAN+U can choose the wrong magnetic order, or give one to a crystal that really has none."], "caution": "The crystal's structure or ground state is in some doubt; see the notes after the results.", "values": {"sites": {"Sr": {"Vzz_1e21_V_per_m2": 5.33, "asymmetry": 0.64, "isotope": "87Sr", "quadrupole_coupling_size_MHz": 39.3, "highest_NQR_line_MHz": 6.33}, "Pu": {"Vzz_1e21_V_per_m2": null}, "O1": {"Vzz_1e21_V_per_m2": 0.023, "asymmetry": 0.0, "Vzz_axis": "along ⟨111⟩", "isotope": "17O", "quadrupole_coupling_size_MHz": 0.014, "highest_NQR_line_MHz": 0.004}, "O2": {"Vzz_1e21_V_per_m2": 0.58, "asymmetry": 0.11, "Vzz_axis": "at 45° to its shortest bond (to Pu)", "isotope": "17O", "quadrupole_coupling_size_MHz": 0.362, "highest_NQR_line_MHz": 0.108}}}, "structure": {"cell": {"a": 10.266}, "sites": [["Sr", "24d", 0, 0.25, 0.25], ["Pu", "4a", 0, 0, 0], ["O", "8c", 0.25, 0.25, 0.25], ["O", "24e", 0.2189, 0, 0]], "relaxed_in": "r²SCAN+U (U = 1 eV on Pu)", "starting_structure": "a calculated one from the Alexandria database"}, "ground_state": {"method": "r²SCAN+U", "program": "dft", "energy_above_hull_meV_per_atom": 37, "magnetic_order": "ferromagnetic", "kind_of_order_is_decided_in_this_method": false}, "notes_on_the_results": {"notes": ["In 10²¹ V/m², Vzz comes out as −15.4 (asymmetry 0.00) at Pu. That isn't given as a value, since the f shell may be partly filled, and this calculation can't be relied on for which of its orbitals are filled.", "By Löwdin's projections, O1's p orbital along the axis of Vzz holds 1.67 electrons, and the two across it 1.67 each on average; O2's p orbital along the axis of Vzz holds 1.63 electrons, and the two across it 1.65 each on average. These counts move charge from anions to cations, so they compare only between sites with like neighbours, and to about 0.03 electron. In our tests an imbalance of under 0.2 electron followed the gradient poorly.", "The structure's symmetry would allow no gradient at O1, but the ordered orbitals break that symmetry.", "The gradients are those of the magnetic state, whose order, uneven filling of the orbitals or slight distortion can give a site a gradient or an asymmetry that the structure's symmetry forbids. Where it makes a site's atoms differ, the largest is given. Vzz runs from +5.08 to +5.33 at Sr. An NQR line leaves out the hyperfine field of that order, which would split it.", "The remaining notes are on the crystal's structure and ground state.", "The ground state's moments on plutonium are the spins alone, without the orbital moments that spin–orbit coupling brings. The real moments on plutonium, and their order, may be quite different, or they may vanish.", "The magnetic order is undecided, since the lowest states are too close to rank with confidence. The spins lie 7.3 Å or more apart and hardly couple, so they would be paramagnetic at all but the lowest temperatures.", "The gap depends on the order: in r²SCAN+U and on the same k-points, another state, with opposed spins and no net moment, has a gap that is 0.07 eV wider.", "The electrons with a U may settle in several states, and this is the lowest that a search found in this cell."]}, "run_times": {"this_property": ["r²SCAN+U single point with electric field gradients (15 atoms, 6×6×6 k-mesh, spin-polarised): 26 s on 16 vCPUs (Intel Xeon).", "r²SCAN+U single point (15 atoms, 6×6×6 k-mesh, spin-polarised): 37 s on 16 vCPUs (Intel Xeon).", "Together these used 17 vCPU-minutes."]}}